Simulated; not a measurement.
{"formula": "Ba3SrGe2O8", "space_group": "P-3m1", "property": "infrared spectrum", "method": {"name": "r²SCAN, from the harmonic vibrations at Γ and the Born charges", "program": "dft", "known_error": "In our tests of r²SCAN on 200 measured infrared and Raman lines of 41 crystals, half of the frequencies were within 1.6% and nine in ten within 7%, soft ones worst, but no intensity was compared with a measurement."}, "notes": ["By symmetry, the optical modes are 5A1g + 6Eg, seen in Raman spectra alone; 6A2u + 7Eu, seen in infrared spectra alone; and A1u + A2g, seen in neither.", "Only a few kinds of bond are examined in naming a mode's motion, so it may also stretch others.", "The lines are at their harmonic, transverse frequencies, and a negative one is imaginary. Stability away from Γ wasn't calculated. Intensities are areas, averaged over directions and for a mole of the formula as it's written. A relative one has the largest as 100, and is null where symmetry forbids the line. Brackets give the direction of the field that is absorbed. Only the main shares of the kinetic energy are given.", "The remaining notes are on the crystal's structure and ground state.", "The gap in r²SCAN is typically 20 to 30% too narrow, by our tests."], "caution": "Some of these results are doubtful; see the notes after them.", "values": {"infrared_active_lines": 13, "strongest_line_cm-1": null, "as_calculated_for_the_unstable_structure": {"strongest_line_cm-1": 712, "its_intensity_km_per_mol": 2404, "total_intensity_km_per_mol": 8486, "highest_polar_longitudinal_frequency_cm-1": 875, "lines": [{"frequency_cm-1": -62, "symmetry": "Eu (⊥ c)", "relative_intensity": 6, "raman_active": false, "kinetic_energy": "O 56%, Ba 41%"}, {"frequency_cm-1": -44, "symmetry": "A2g", "relative_intensity": null, "raman_active": false, "kinetic_energy": "O 100%", "motion": "turns GeO₄ groups"}, {"frequency_cm-1": 45, "symmetry": "A1u", "relative_intensity": null, "raman_active": false, "kinetic_energy": "O 100%", "motion": "turns GeO₄ groups"}, {"frequency_cm-1": 50, "symmetry": "Eg", "relative_intensity": null, "raman_active": true, "kinetic_energy": "O 83%", "motion": "turns GeO₄ groups"}, {"frequency_cm-1": 77, "symmetry": "Eg", "relative_intensity": null, "raman_active": true, "kinetic_energy": "Ba 96%"}, {"frequency_cm-1": 79, "symmetry": "Eu (⊥ c)", "relative_intensity": 41, "raman_active": false, "kinetic_energy": "Ba 44%, O 36%, Ge 18%"}, {"frequency_cm-1": 92, "symmetry": "Eu (⊥ c)", "relative_intensity": 0, "raman_active": false, "kinetic_energy": "Ba 56%, O 43%"}, {"frequency_cm-1": 99, "symmetry": "A1g", "relative_intensity": null, "raman_active": true, "kinetic_energy": "Ba 89%"}, {"frequency_cm-1": 100, "symmetry": "A2u (∥ c)", "relative_intensity": 3, "raman_active": false, "kinetic_energy": "Ba 89%"}, {"frequency_cm-1": 143, "symmetry": "A2u (∥ c)", "relative_intensity": 17, "raman_active": false, "kinetic_energy": "Ba 45%, Sr 24%, O 21%"}, {"frequency_cm-1": 146, "symmetry": "Eg", "relative_intensity": null, "raman_active": true, "kinetic_energy": "O 64%, Ge 36%", "motion": "shifts GeO₄ groups"}, {"frequency_cm-1": 179, "symmetry": "Eu (⊥ c)", "relative_intensity": 24, "raman_active": false, "kinetic_energy": "Sr 77%, O 19%"}, {"frequency_cm-1": 203, "symmetry": "A1g", "relative_intensity": null, "raman_active": true, "kinetic_energy": "Ge 52%, O 41%", "motion": "shifts GeO₄ groups"}, {"frequency_cm-1": 224, "symmetry": "A2u (∥ c)", "relative_intensity": 23, "raman_active": false, "kinetic_energy": "Sr 61%, O 19%"}, {"frequency_cm-1": 277, "symmetry": "Eu (⊥ c)", "relative_intensity": 1, "raman_active": false, "kinetic_energy": "O 93%", "motion": "bends GeO₄ groups"}, {"frequency_cm-1": 282, "symmetry": "Eg", "relative_intensity": null, "raman_active": true, "kinetic_energy": "O 98%", "motion": "bends GeO₄ groups"}, {"frequency_cm-1": 328, "symmetry": "Eu (⊥ c)", "relative_intensity": 39, "raman_active": false, "kinetic_energy": "O 52%, Ge 44%", "motion": "bends GeO₄ groups"}, {"frequency_cm-1": 342, "symmetry": "A2u (∥ c)", "relative_intensity": 23, "raman_active": false, "kinetic_energy": "O 57%, Ge 40%", "motion": "bends GeO₄ groups"}, {"frequency_cm-1": 349, "symmetry": "Eg", "relative_intensity": null, "raman_active": true, "kinetic_energy": "O 66%, Ge 34%", "motion": "bends GeO₄ groups"}, {"frequency_cm-1": 408, "symmetry": "A1g", "relative_intensity": null, "raman_active": true, "kinetic_energy": "O 74%, Ge 22%", "motion": "bends GeO₄ groups"}, {"frequency_cm-1": 712, "symmetry": "Eu (⊥ c)", "relative_intensity": 100, "raman_active": false, "kinetic_energy": "O 85%", "motion": "stretches Ge–O antisymmetrically"}, {"frequency_cm-1": 718, "symmetry": "Eg", "relative_intensity": null, "raman_active": true, "kinetic_energy": "O 85%", "motion": "stretches Ge–O antisymmetrically"}, {"frequency_cm-1": 768, "symmetry": "A2u (∥ c)", "relative_intensity": 40, "raman_active": false, "kinetic_energy": "O 90%", "motion": "stretches Ge–O"}, {"frequency_cm-1": 790, "symmetry": "A1g", "relative_intensity": null, "raman_active": true, "kinetic_energy": "O 83%, Ge 17%", "motion": "stretches Ge–O antisymmetrically"}, {"frequency_cm-1": 805, "symmetry": "A1g", "relative_intensity": null, "raman_active": true, "kinetic_energy": "O 100%", "motion": "stretches Ge–O symmetrically"}, {"frequency_cm-1": 820, "symmetry": "A2u (∥ c)", "relative_intensity": 35, "raman_active": false, "kinetic_energy": "O 92%", "motion": "stretches Ge–O"}]}}, "structure": {"cell": {"a": 5.999, "c": 7.609}, "sites": [["Ba", "1a", 0, 0, 0], ["Ba", "2d", "1/3", "2/3", 0.3351], ["Sr", "1b", 0, 0, 0.5], ["Ge", "2d", "1/3", "2/3", 0.794], ["O", "2d", "1/3", "2/3", 0.0207], ["O", "6i", 0.1771, 0.8229, 0.7026]], "relaxed_in": "r²SCAN", "starting_structure": "a calculated one from the Alexandria database"}, "ground_state": {"method": "r²SCAN", "program": "dft", "energy_above_hull_meV_per_atom": 36, "magnetic_order": "none"}, "notes_on_the_results": {"notes": ["No line or strength counts as a value, since the structure is unstable.", "The Born charges, as means over directions and each element's atoms, are 2.70 for Ba, 2.69 for Sr, 3.08 for Ge and −2.12 for O. A line's dipole needn't follow from the mean Born charges, since their principal values run from −3.26 to −1.47 for O.", "An imaginary frequency means that in r²SCAN the crystal would distort along that vibration. Moving the atoms along the vibration at 62i cm⁻¹ would lower the space group to Cm or C2, or further, depending on how its components are combined."]}, "run_times": {"this_property": ["r²SCAN DFPT Γ-point phonons, permittivity and Born charges with their ground state (14 atoms, 36 k-points, further k-points of its own for the field's response): 31 s on 16 vCPUs (Intel Xeon)."]}}